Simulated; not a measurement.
{"formula": "La3Zn4Al2", "space_group": "C2/m", "property": "electric field gradients and quadrupole couplings", "method": {"name": "r²SCAN", "program": "dft", "known_error": "In our tests on 74 crystals, none a known magnet or with a U, 83 quadrupole couplings lay typically 10% from the measured ones, but small ones can be far off, and in four salts with nearly degenerate d orbitals Fe's Mössbauer splittings were mostly 1.6 to 3 times too large."}, "notes": ["The gradients are for atoms at rest. Vzz is the tensor's principal value of largest size. A coupling is the size of eQVzz/h, for the isotope's tabulated quadrupole moment Q (Stone, IAEA, INDC(NDS)-0833, 2021). A site's number counts its element's sites in the structure's order.", "The gradients are those of the magnetic state, whose order, uneven filling of the orbitals or slight distortion can give a site a gradient or an asymmetry that the structure's symmetry forbids. Where it makes a site's atoms differ, the largest is given. An NQR line leaves out the hyperfine field of that order, which would split it.", "The remaining notes are on the crystal's structure and ground state.", "r²SCAN can give a metal moments that are too large, or that the real one lacks, and can choose the wrong order."], "caution": "Some of these results are doubtful; see the notes after them.", "values": {"sites": {"La1": {"Vzz_1e21_V_per_m2": 6.6, "asymmetry": 0.73, "isotope": "139La", "quadrupole_coupling_size_MHz": 32.9, "highest_NQR_line_MHz": 6.65}, "La2": {"Vzz_1e21_V_per_m2": 3.4, "asymmetry": 0.18, "isotope": "139La", "quadrupole_coupling_size_MHz": 16.9, "highest_NQR_line_MHz": 3.62}, "Zn1": {"Vzz_1e21_V_per_m2": 4.79, "asymmetry": 0.4, "isotope": "67Zn", "quadrupole_coupling_size_MHz": 14.1, "highest_NQR_line_MHz": 4.12}, "Zn2": {"Vzz_1e21_V_per_m2": 6.69, "asymmetry": 0.09, "isotope": "67Zn", "quadrupole_coupling_size_MHz": 19.7, "highest_NQR_line_MHz": 5.91}, "Al": {"Vzz_1e21_V_per_m2": 1.88, "asymmetry": 0.52, "Vzz_axis": "at 72° to its shortest bond (to Zn)", "isotope": "27Al", "quadrupole_coupling_size_MHz": 6.66, "highest_NQR_line_MHz": 1.91}}}, "structure": {"cell": {"a": 11.202, "b": 4.582, "c": 8.754, "beta": 109.28}, "sites": [["La", "2a", 0, 0, 0], ["La", "4i", 0.3533, 0, 0.3215], ["Zn", "4i", 0.0899, 0, 0.4178], ["Zn", "4i", 0.2767, 0, 0.9415], ["Al", "4i", 0.3545, 0, 0.6938]], "relaxed_in": "r²SCAN", "starting_structure": "a calculated one from the Alexandria database"}, "ground_state": {"method": "r²SCAN", "program": "dft", "energy_above_hull_meV_per_atom": 32, "magnetic_order": "ferromagnetic"}, "notes_on_the_results": {"notes": ["By Löwdin's projections, Al's p orbital along the axis of Vzz holds 0.90 electrons, and the two across it 0.99 each on average. These counts move charge from anions to cations, so they compare only between sites with like neighbours, and to about 0.03 electron. In our tests an imbalance of under 0.2 electron followed the gradient poorly.", "At La1, La2, Zn1 and Zn2, a coarser mesh of k-points may change the gradient by up to a quarter, or by 0.04 × 10²¹ V/m² where it is small."]}, "run_times": {"this_property": ["r²SCAN single point with electric field gradients, 2 runs (9 atoms, spin-polarised): 83 s (972 k-points) and 3.1 min (1,920 k-points) on 16 vCPUs (AMD EPYC).", "r²SCAN single point (9 atoms, 512 k-points, spin-polarised): 80 s on 16 vCPUs (AMD EPYC).", "Together these used 93 vCPU-minutes."]}}